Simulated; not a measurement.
{"formula": "C2H2BrN3Zn", "space_group": "P2_1/c", "property": "orbital make-up of the electronic states", "method": {"name": "r²SCAN+rVV10, with Löwdin's projections of the states", "program": "our DFT code", "known_error": "In our tests on 61 crystals, our DFT code and VASP agreed within 0.05 eV on a centre and 1 point on a share nine times in ten, but another choice of orbitals often changes a share by 10 to 60% of itself, and typically moves a centre by 0.1 eV, or by 0.3 for an early metal's d and 0.7 for a metal's p."}, "notes": ["Our DFT code projects the states on free atoms' orbitals, made orthogonal by Löwdin's method, and our own script averages over energy, so counts and shares are approximate.", "A shell's centre is the mean energy of the middle 80% of its filled states, over all its element's atoms, and its marks are the means around their 10% and 90% points. Its count includes its share of the bonds, so a formally empty shell has one too.", "In our tests against measurement (in arXiv:1505.05245 and arXiv:2007.11150), r²SCAN put the d states of Zn and Cd 1.6 to 3.2 eV too high.", "Energies are from the valence-band top, and states are counted down to −12 eV, or −17 for Zn 3d. A shell may have gaps between its marks, so its centre is a mean and needn't be a level. Weight in a distant band can pull a mark far out, and the centre too.", "The shares of the highest filled and the lowest empty state are means over any states that are degenerate with them. Those within 0.3 eV can differ, since a flatter band nearby can outweigh that state.", "The rest of the states lies in shells that aren't named, such as most elements' outer s, or in no orbital, as between the atoms. Most metals' empty p shells aren't projected on, so their neighbours' counts and shares take in part of that weight.", "These states are calculated without spin–orbit coupling, which would split Br 4p.", "The remaining notes are on the crystal's structure and ground state.", "The gap in r²SCAN+rVV10 is typically 20 to 30% too narrow, by our tests."], "caution": "Some of these results are doubtful; see the notes after them.", "structure": {"cell": {"a": 6.256, "b": 9.613, "c": 9.727, "beta": 115.69}, "sites": [["Zn", "4e", 0.2287, 0.0739, 0.1806], ["C", "4e", 0.0402, 0.6793, 0.7732], ["C", "4e", 0.2364, 0.2506, 0.4336], ["N", "4e", 0.0419, 0.5974, 0.6647], ["N", "4e", 0.1309, 0.2239, 0.2834], ["N", "4e", 0.137, 0.1428, 0.9691], ["H", "4e", 0.1589, 0.6667, 0.8928], ["H", "4e", 0.3814, 0.1912, 0.5164], ["Br", "4e", 0.3588, 0.5495, 0.181]], "relaxed_in": "r²SCAN+rVV10", "starting_structure": "a measured one from the Crystallography Open Database"}, "values": {"filled_shells": {"Zn 3d": {"electrons_per_atom": 10.0, "centre_eV": -4.87, "lower_mark_eV": -5.6, "upper_mark_eV": -2.9}, "C 2p": {"electrons_per_atom": 2.5, "centre_eV": -5.31, "lower_mark_eV": -10.2, "upper_mark_eV": -1.0}, "N 2p": {"electrons_per_atom": 3.7, "centre_eV": -4.61, "lower_mark_eV": -10.0, "upper_mark_eV": -1.3}, "H 1s": {"electrons_per_atom": 0.7, "centre_eV": -6.67, "lower_mark_eV": -10.2, "upper_mark_eV": -4.7}, "Br 4p": {"electrons_per_atom": 5.7, "centre_eV": -0.51, "lower_mark_eV": -2.2, "upper_mark_eV": -0.1}}, "shares_within_0.3_eV_of_the_valence_band_top_percent": {"Br 4p": 87, "N 2p": 6, "C 2p": 3, "Zn 3d": 2, "the rest": 2}, "shares_within_0.3_eV_of_the_conduction_band_bottom_percent": {"N 2p": 46, "C 2p": 42, "Br 4p": 1, "the rest": 11}, "shares_of_the_highest_filled_state_percent": {"Br 4p": 78, "N 2p": 11, "C 2p": 5, "Zn 3d": 3, "the rest": 2}, "shares_of_the_lowest_empty_state_percent": {"N 2p": 45, "C 2p": 41, "Br 4p": 1, "the rest": 13}}, "ground_state": {"method": "r²SCAN+rVV10", "program": "our DFT code", "energy_above_hull_meV_per_atom": 115, "magnetic_order": "none"}, "notes_on_the_results": {"notes": ["What a shell has below the lowest energy that is counted, as in the 2s bands of N, O and F, is left out, so its count can be short. That limit may run through a band here, so the marks and centres of C 2p, N 2p and H 1s may depend on it."]}, "run_times": {"this_property": ["Our DFT code, r²SCAN+rVV10 single point with density of states (36 atoms, 36 k-points, 378-point k-mesh for the density of states): 66 s on 16 vCPUs (AMD EPYC)."]}}